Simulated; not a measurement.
{"formula": "Ag8SnSe6", "space_group": "Pmn2_1", "property": "relaxed structure and ground state", "method": {"name": "rev-vdW-DF2", "program": "VASP 6.6.1", "in_general": "The crystal is relaxed with density functional theory in VASP, a plane-wave PAW code, using rev-vdW-DF2, a nonlocal van der Waals functional, with spin. DFT starts from a learned potential's guess (PET-MAD or PET-OMat) where that lies near the starting structure, and from the starting structure too where the guess goes far. A few collinear magnetic orders are tried wherever a moment survives, and the relaxation keeps the starting symmetry unless such an order lowers it. All this is at 0 K, for perfectly ordered crystals, without zero-point energy, spin–orbit coupling or a Hubbard U. VASP gives the energies, forces and stresses, and our own optimiser moves the atoms and the cell, with the stress corrected for the finite cutoff."}, "values": {"volume_Å3_per_atom": 23.0, "density_g_per_cm3": 7.01, "formation_energy_eV_per_atom": -0.111, "band_gap_eV": 0.0, "magnetic_order": "none"}, "structure": {"cell": {"a": 8.06, "b": 7.782, "c": 11.001}, "sites": [["Ag", "2a", 0, 0.1301, 0], ["Ag", "2a", 0, 0.2092, 0.4264], ["Ag", "4b", 0.2168, 0.6716, 0.0957], ["Ag", "4b", 0.2124, 0.6104, 0.8241], ["Ag", "4b", 0.1905, 0.0385, 0.221], ["Sn", "2a", 0, 0.7478, 0.4753], ["Se", "2a", 0, 0.3249, 0.1998], ["Se", "2a", 0, 0.4962, 0.625], ["Se", "2a", 0, 0.7977, 0.9514], ["Se", "2a", 0, 1.008, 0.6153], ["Se", "4b", 0.2385, 0.2521, 0.8458]], "relaxed_in": "rev-vdW-DF2", "starting_structure": "a measured one from the Crystallography Open Database", "before_relaxation": {"space_group": "Pmn2_1", "cell": {"a": 7.917, "b": 7.822, "c": 11.045}, "sites": [["Ag", "2a", 0, 0.1106, 0], ["Ag", "2a", 0, 0.2229, 0.4368], ["Ag", "4b", 0.1839, 0.6562, 0.1106], ["Ag", "4b", 0.2044, 0.6023, 0.8099], ["Ag", "4b", 0.2058, 0.0287, 0.2284], ["Sn", "2a", 0, 0.7501, 0.4726], ["Se", "2a", 0, 0.303, 0.1999], ["Se", "2a", 0, 0.497, 0.6628], ["Se", "2a", 0, 0.784, 0.9569], ["Se", "2a", 0, 0.992, 0.6109], ["Se", "4b", 0.2387, 0.2485, 0.8506]]}}, "measured": ["Measured at an unlisted temperature: a = 7.917 Å, b = 7.822 Å and c = 11.045 Å (Gulay et al., Journal of Alloys and Compounds, 2002; COD 1509989). The relaxed volume is 0.9% larger. In the measured cell, the relaxed fractional coordinates put the farthest atom 0.36 Å from its measured place. One Ag atom's nearest neighbours in the measured crystal include Se at 2.44 Å, and in the relaxed one those two lie 2.92 Å apart."], "notes_on_the_results": {"notes": ["Relaxed Ag₈SnSe₆: space group Pmn2_1, 30 atoms in the primitive cell, 23.00 Å³ per atom, 7.01 g/cm³", "Neighbours: Ag1 has 4 Se (1 at 2.64, 1 at 2.67 and 2 at 2.73 Å) and 2 Ag at 2.96 Å [AgSe₄, with angles of 89, 102, 108 and 136°]. Ag2 has 3 Se (1 at 2.60, 1 at 2.65 and 1 at 3.12 Å) and 6 Ag (2 at 2.93, 2 at 3.04 and 2 at 3.09 Å). Ag3 has 5 Se (3 at 2.56 to 2.84 and 2 at 3.39 to 3.41 Å) and 4 Ag at 3.03 to 3.38 Å. Ag4 has 4 Se at 2.65 to 2.92 Å and 5 Ag at 2.93 to 3.42 Å. Ag5 has 3 Se (1 at 2.71, 1 at 2.72 and 1 at 2.78 Å) and 5 Ag at 2.96 to 3.18 Å. Sn has 4 Se (3 at 2.54 and 1 at 2.56 Å) [SnSe₄ tetrahedron, angles 103 to 112°]. Se1 has 8 Ag (6 at 2.65 to 2.74 and 2 at 3.41 Å). Se2 has 1 Sn at 2.56 Å and 5 Ag (2 at 2.65, 2 at 2.92 and 1 at 3.12 Å). Se3 has 5 Ag (2 at 2.56, 1 at 2.64 and 2 at 2.65 Å). Se4 has 1 Sn at 2.54 Å and 5 Ag (1 at 2.60, 2 at 2.78 and 2 at 3.39 Å). Se5 has 1 Sn at 2.54 Å and 4 Ag at 2.71 to 2.84 Å. The shortest Ag–Sn distance is 3.63 Å.", "DFT ends in this structure both from the starting structure and from a learned potential's guess.", "Formation energy: −0.111 eV per atom, from fcc Ag (space group Fm-3m), grey Sn (space group Fd-3m) and trigonal Se (space group P3_121).", "Magnetism: no moments. No lower state came from starting with parallel spins.", "Band gap (rev-vdW-DF2): none, or under 0.05 eV, as the valence and conduction bands touch or nearly do. The density of states at the Fermi level, averaged over about 0.1 eV, is under 0.02 per eV per atom."]}, "run_times": {"this_calculation": ["The learned potential PET-MAD, first guess at the structure, which DFT may not use (30 atoms): 13 s on 4 vCPUs (AMD EPYC).", "VASP, rev-vdW-DF2 single point, 5 runs (30 atoms): from 5.2 min (8 k-points, spin-polarised, light settings) to 10 min (72 k-points) on 32 vCPUs, summing to 37 min.", "The learned potential PET-OMat, finite-difference Hessian to precondition DFT's relaxation, 2 runs (30 atoms): 9 to 14 s each on 4 vCPUs.", "VASP, rev-vdW-DF2 relaxation, 2 runs (30 atoms): 24 min (36 k-points, 6 steps) and 60 min (18 k-points, 15 steps) on 32 vCPUs (AMD EPYC).", "VASP, rev-vdW-DF2 single point with band energies (30 atoms, 72 k-points, bands at 227 k-points): 77 min on 32 vCPUs (AMD EPYC).", "Together these used 106 vCPU-hours."]}}